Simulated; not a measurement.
{"formula": "Rb5I3Br2", "space_group": "C2/m", "property": "refractive index and optical absorption", "method": {"name": "r²SCAN+rVV10 by independent particles, moved to HSE06's gap, without excitons, local fields, phonons or spin–orbit coupling", "program": "dft", "known_error": "In our tests on 54 crystals with direct gaps over 1.2 eV, it missed the refractive index measured below the gap by 3% on average, while Abbe numbers were about a quarter too high, and absorption near the edge was often only half the measured."}, "notes": ["If p, d or f levels of I form a band edge, spin–orbit coupling mixes them, which can shrink the spread between polarisations.", "The onsets rest on HSE06's gap, which is too narrow in such halides, and leave out excitons, which lower a real edge and so take back part of that error. In our tests on five, that gap lay from 1.5 eV under the measured edge of absorption to 0.3 above it.", "The remaining notes are on the crystal's structure and ground state.", "The gap of a halide in r²SCAN+rVV10 is typically 25 to 35% too narrow, by our tests.", "With spin–orbit coupling a gap in r²SCAN+rVV10 is usually too narrow, so it needn't be nearer the real one than the gap without."], "caution": "Some of these results are doubtful; see the notes after them.", "structure": {"cell": {"a": 16.667, "b": 5.039, "c": 12.332, "beta": 119.51}, "sites": [["Rb", "2a", 0, 0, 0], ["Rb", "4i", 0.1955, 0, 0.8162], ["Rb", "4i", 0.4039, 0, 0.6118], ["I", "2c", 0, 0, 0.5], ["I", "4i", 0.2071, 0, 0.2971], ["Br", "4i", 0.4022, 0, 0.0944]], "relaxed_in": "r²SCAN+rVV10", "starting_structure": "a calculated one from the Alexandria database"}, "values": {"refractive_index_at_long_wavelengths": 1.67, "electronic_permittivity": 2.78, "refractive_index_at_589_nm": 1.7, "birefringence_at_long_wavelengths": 0.002, "birefringence_at_589_nm": 0.003, "abbe_number": 30, "onset_of_direct_absorption_at_1_per_μm_eV": 4.93, "onset_above_band_gap_eV": 0.06, "onset_of_direct_absorption_at_10_per_μm_eV": 5.93, "direct_absorption_at_589_nm_per_μm": 0, "efficiency_of_an_ideal_solar_cell_0.5_μm_thick_by_direct_absorption_percent": 0.0}, "ground_state": {"method": "r²SCAN+rVV10", "program": "dft", "energy_above_hull_meV_per_atom": 7, "magnetic_order": "none"}, "notes_on_the_results": {"notes": ["Every transition is moved up by 0.54 eV, which makes the least direct gap 4.88 eV, as in HSE06. That is also its band gap.", "The transition across r²SCAN+rVV10's least direct gap, at Γ, is allowed: its Kane energy 2|p|²/m is 3.36 eV, as a mean over polarisations. That is summed over the 2 transitions within about 0.03 eV of the lowest.", "Some polarisation reaches 1 per μm at 4.90 eV, and at 5.05 eV all of them do, a spread of 0.15 eV. The first polarisation lies along b and the last at 7° from c, 90° apart.", "Up to 12 eV, the mean ε₂, smoothed by 0.1 eV, has peaks of 4.4 at 7.2 eV and 4.0 at 9.0 eV.", "Spin–orbit coupling, which is left out, narrows the least direct gap by 0.32 eV, and may move the onsets by as much."]}, "run_times": {"this_property": ["HSE06 single point with band energies (10 atoms, 16 k-points, bands at 3 k-points): 15 s on 16 vCPUs (Intel Xeon).", "r²SCAN+rVV10 single point with independent-particle optics (10 atoms, 48 k-points, 12-point k-mesh for the optics, 129 bands, k·p interpolation between the k-points): 1.8 min on 4 vCPUs (Intel Xeon).", "r²SCAN+rVV10 single point with independent-particle optics (10 atoms, 48 k-points, 1 k-point for the optics, 34 empty bands): 54 s on 4 vCPUs (Intel Xeon).", "Together these used 15 vCPU-minutes."]}}